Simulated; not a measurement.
{"formula": "Ca3LaSn2", "space_group": "Pmc2_1", "property": "magnetic moments under pressure", "method": {"name": "r²SCAN, from cells of slightly less and more volume with the shape and atoms relaxed, at 0 K", "program": "dft", "known_error": "In our tests of r²SCAN on three strongly magnetic metals, the net moment's fall with pressure was within 12% of the measured one in two of them, but three times too small in YFe₂, and in 29 crystals whose d ln m/d ln V was 1 or more, another meta-GGA found no magnetic order in half, and typically differed by a factor of two in the rest."}, "notes": ["The values leave out spin–orbit coupling.", "The remaining notes are on the crystal's structure and ground state.", "r²SCAN can give a metal moments that are too large, or that the real one lacks, and can choose the wrong order."], "caution": "The crystal's structure or ground state is in some doubt; see the notes after the results.", "structure": {"cell": {"a": 4.925, "b": 9.94, "c": 8.02}, "sites": [["Ca", "2a", 0, 0.0731, 0], ["Ca", "2a", 0, 0.3103, 0.3912], ["Ca", "2b", 0.5, 0.183, 0.6793], ["La", "2b", 0.5, 0.4264, 0.0801], ["Sn", "2a", 0, 0.374, 0.7916], ["Sn", "2b", 0.5, 0.1273, 0.2753]], "relaxed_in": "r²SCAN", "starting_structure": "a calculated one from the Alexandria database"}, "values": {"log_moment_slope_with_log_volume": 0.41, "hydrostatic_bulk_modulus_GPa": 37.7}, "ground_state": {"method": "r²SCAN", "program": "dft", "energy_above_hull_meV_per_atom": 27, "magnetic_order": "ferromagnetic"}, "notes_on_the_results": {"notes": ["With 2% less and more volume (steps of 0.02 in ln V), and the shape and atoms relaxed, in the same magnetic order, the pressure changes by +0.78 and −0.73 GPa, which is a bulk modulus of 37.7 GPa. Each 1% of volume changes a by 0.24%, b by 0.24% and c by 0.52%.", "The integral of the spin density's size, which is 0.21 μB per atom, changes by −0.81% when squeezed and by +0.83% when stretched, so d ln m/d ln V is 0.41. The net moment changes by −0.004 and +0.004 μB per formula unit.", "The remaining notes are on the crystal's structure and ground state.", "The crystal's relaxation moved far from the starting structure."]}, "run_times": {"this_property": ["r²SCAN relaxation in a fixed cell, 8 runs (12 atoms, 240 k-points, spin-polarised): from 75 s (3 steps) to 2.5 min (4 steps) on 16 vCPUs (AMD EPYC), summing to 14 min."]}}